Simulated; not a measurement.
{"formula": "Rb3PbMg2F9", "space_group": "P-3m1", "property": "relaxed structure and formation energy", "method": {"name": "r²SCAN", "program": "dft", "known_error": "On oxides and halides in our tests, it missed measured formation enthalpies by 0.07 eV per atom and volumes by 1% on average. Its competing phases and elements may have used any of our builds. Put on one zero, their energies agreed within 0.13 meV per atom in nine of ten, but about one magnetic run in fifty ended in another state."}, "notes": ["A learned potential took the relaxation's first steps, and DFT finished it. No distortion of lower symmetry was looked for, except any that an order of spins or orbitals brings, so the crystal may be unstable against one.", "The values with spin–orbit coupling rest on a further run, with no atom moved. All the others leave it out. In our tests on four compounds of Pb, formation energies lay 0.12 eV per atom below measured enthalpies on average without the coupling, and 0.03 below with it.", "The hull is built from a list of measured and predicted phases of these elements, in the same method. Most of those were relaxed by a learned potential and then loosely by DFT, which in a few left the potential's cell as it was.", "Without spin–orbit coupling, which lowers free atoms of Tl, Pb, Bi and Po, the cohesive energy is too high.", "A label such as Rb1 counts that element's sites, in the structure's order.", "The formation energy is relative to bcc Rb, fcc Pb, hcp Mg and F₂ molecules.", "Our list of phases has no other structure of this formula, so none was compared.", "Without spin–orbit coupling, the gap in r²SCAN of a halide of Tl or Pb is typically about 10% too narrow.", "With spin–orbit coupling a gap in r²SCAN is usually too narrow, so it needn't be nearer the real one than the gap without."], "structure": {"cell": {"a": 6.004, "c": 7.554}, "sites": [["Rb", "1a", 0, 0, 0], ["Rb", "2d", "1/3", "2/3", 0.3214], ["Pb", "1b", 0, 0, 0.5], ["Mg", "2d", "1/3", "2/3", 0.8545], ["F", "3e", 0.5, 0, 0], ["F", "6i", 0.1807, 0.8193, 0.6976]], "relaxed_in": "r²SCAN", "before_relaxation": {"source": "a calculated one from the Alexandria database", "space_group": "P-3m1", "cell": {"a": 6.105, "c": 7.664}, "sites": [["Rb", "1a", 0, 0, 0], ["Rb", "2d", "1/3", "2/3", 0.3195], ["Pb", "1b", 0, 0, 0.5], ["Mg", "2d", "1/3", "2/3", 0.8527], ["F", "3e", 0.5, 0, 0], ["F", "6i", 0.1804, 0.8196, 0.6962]]}}, "values": {"formation_energy_eV_per_atom": -3.242, "energy_above_hull_meV_per_atom": 22, "cohesive_energy_eV_per_atom": 4.33, "band_gap_eV": 5.83, "gap_is_direct": false, "least_direct_gap_eV": 5.89, "density_g_per_cm3": 4.81, "volume_Å3_per_atom": 15.72, "magnetic_order": "none", "formation_energy_with_spin_orbit_eV_per_atom": -3.218, "band_gap_with_spin_orbit_eV": 4.97, "least_direct_gap_with_spin_orbit_eV": 5.22, "dimensions_of_bonding": 3, "is_polar": false, "nearest_neighbours_Å": {"Mg–F": 1.98, "Pb–F": 2.4, "Rb–F": 2.96}, "neighbours": {"Rb1": "12 F (6 at 2.96 and 6 at 3.00 Å) [RbF₁₂ cuboctahedron]", "Rb2": "12 F (3 at 2.98, 6 at 3.01 and 3 at 3.25 Å) [RbF₁₂ cuboctahedron]", "Pb": "6 F at 2.40 Å [PbF₆ octahedron, angles 85 to 95°]", "Mg": "6 F (3 at 1.98 and 3 at 2.05 Å) [MgF₆ octahedron, angles 88 to 94°]", "F1": "2 Mg at 2.05 Å (180° apart) and 4 Rb (2 at 2.98 and 2 at 3.00 Å)", "F2": "1 Mg at 1.98 Å, 1 Pb at 2.40 Å and 4 Rb (1 at 2.96, 2 at 3.01 and 1 at 3.25 Å)"}, "shortest_distances_of_other_pairs_Å": {"Rb–Mg": 3.53, "Rb–Pb": 3.72}, "lowest_mixture_of_other_formulas": [{"formula": "Rb3Mg2F7", "space_group": "I4/mmm", "share_of_atoms": 0.8, "formation_energy_eV_per_atom": -3.44, "structure_is_from": "Alexandria"}, {"formula": "PbF2", "space_group": "Fm-3m", "share_of_atoms": 0.2, "formation_energy_eV_per_atom": -2.557, "structure_is_from": "the Materials Project"}], "energy_above_that_mixture_meV_per_atom": 22}, "notes_on_the_results": {"notes": ["Through its 6 F, Pb shares corners with 6 Mg. Through its 6 F, Mg shares corners with 3 Pb and 3 Mg (Mg–F–Mg 180°). That count leaves out Rb.", "No moments survive from a start with parallel spins.", "The band gap is indirect, from K to M. The least direct gap lies at M."]}, "run_times": {"relaxation_and_ground_state": ["The learned potential PET-MAD, first guess at the structure, which DFT may not use (15 atoms): 17 s on 4 vCPUs (AMD EPYC).", "r²SCAN single point, 3 runs (15 atoms): from 4 s (36 k-points) to 8 s (36 k-points, spin-polarised) on 4 vCPUs (AMD EPYC), summing to 18 s.", "r²SCAN relaxation (15 atoms, 36 k-points, 4 steps): 6 s on 4 vCPUs (AMD EPYC).", "r²SCAN single point with band energies, 2 runs (15 atoms, 36 k-points): 8 s (bands at 39 k-points) and 9 s (bands at 23 k-points) on 4 vCPUs (AMD EPYC).", "r²SCAN+SOC single point with band energies, 2 runs (15 atoms, 36 k-points): 5 s (bands at 11 k-points) and 11 s (with a search for the band edges over many further k-points) on 16 vCPUs.", "Together these used 8.1 vCPU-minutes."]}}